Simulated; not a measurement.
{"defect": "a vacancy of O", "place": "8.3 Å from the electrode's outer plane at interface 2, in the amorphous SiO₂", "stack": "amorphous SiO₂ between TiN(001) electrodes with 1.7 more O per nm²", "series": ["A vacancy of O, in a stack of amorphous SiO₂ between TiN(001) electrodes with 1.7 more O per nm², by its depth"], "model": "The clean cell has 266 atoms and an area of 116 Å², with sides of 10.8 and 10.8 Å. It repeats the electrode and the oxide with no vacuum, so it's a shorted capacitor with two interfaces, whose outer planes of metal are 20.8 Å apart. The electrode is 5 atomic planes of rock-salt TiN(001). It has r²SCAN's lattice. The oxide has 2 O atoms beyond its formula for each interface. The learned potential PET-MAD melted the oxide and cooled it over 19 ps to its bulk's density, with springs that kept the electrode whole, the silica fully bonded and the layers from mixing. r²SCAN took the lowest of 2 such stacks, tried 14 local disturbances on it (none of the last round lowered it by over 0.06 eV), and relaxed its atoms and period. It is one model, and a real interface has many structures. A barrier comes from a straight line through the oxide's inner potentials, extended towards the metal, though in a glass they can bend. ", "method": "Plane-wave PAW DFT, with waves that fade out about a cutoff of 510 eV and end at 561, a shifted 2×2×1 k-mesh and 0.2 eV of Gaussian smearing, extrapolated to none. The meta-GGA r²SCAN and the screened hybrid HSE06 each relaxed all the atoms, and the meta-GGA LAK is a single point on r²SCAN's structures. Each functional's last run had a search for lower electronic states, and a free spin unless a note says otherwise. A hybrid gives the oxide the widest gap of these, and is the least suited to the metal. The learned potential PET-MAD relaxed 15 starts at this site. r²SCAN relaxed 4 of the resulting forms and the unrelaxed site, and then the lowest with its ions moved as for a higher and a lower charge. HSE06 began from r²SCAN's lowest, from any near rival of another charge, from the unrelaxed site, and with those moves if a level lay near the Fermi level. Before r²SCAN's lowest form was chosen, another learned potential relaxed 64 distortions of the best so far, which gave no new form to try. The lattice is the clean stack's. Every formation energy includes r²SCAN's step to a 4×4×1 mesh, which is +0.00 eV. The oxide's band edges are its bulk's in the same functional, lined up by the potential at its inner atoms. A glass's lie in the tails of its bands. The cell is neutral, so any charge on the defect comes from the electrodes, whose Fermi level sets it. Every value is for this cell's 8.6 × 10¹³ defects per cm², with no correction to a lone defect. Inside the oxide that density favours smaller charges, lowers a positive defect's levels and raises a negative one's. No value has vibrations or temperature.", "known_errors": "Against 10 measured barriers for electrons, in stacks with stoichiometric interfaces, HSE06 was 1.34 eV off on average (42% of their size), mostly too low. That failed our check, as it did no better between like cases than predicting no change. Against 8 measured barriers for electrons, in stacks with oxidised interfaces, HSE06 was 0.80 eV off on average (25% of their size), mostly too low. That failed our check, as it did no better between like cases than predicting no change. A defect's shift of the barrier had the measured sign in 9 of 9 cases in HSE06, as a median over sites, though 7 of those medians were under 0.1 eV. No formation energy or size of a shift was checked. Where this model's barriers differ from a real gate's, a defect inside the oxide can take another charge there, and its energy differs by about its charge times that. In r²SCAN, doubling the cell's area (at one k-point) lowered the formation energies of charged defects inside the oxide by 0.07 to 0.21 eV in HfO₂ (four cases, averaging 3.5% of their mean size) and by 0.4 to 0.5 eV in SiO₂ (three, 23%). It moved two in amorphous Al₂O₃ by −0.1 and +0.7 eV, the second of which had rebuilt the small cell's glass, and two at an interface by up to 0.06 eV. A harder search, from other random starts, agreed within 0.02 eV in 22 of 23 sampled cases, and lowered one O vacancy in a glass by 1.4 eV (23%). Both used only PET-MAD. Further starts from another learned potential lowered 5 of 50 cases by over 0.1 eV, by a median of 0.4 eV (19%) and up to 4.8, and the method says whether this case had those. No search annealed, so a lower form can still be missed, above all in a glass.", "conventions": "A formation energy exchanges atoms with O₂ molecules. Edges and peaks count from the Fermi level, and the near atoms' places from the defect, with z rising through the oxide from interface 1 to 2. The barrier runs from the Fermi level to the oxide's conduction edge, and HSE06's is for its own relaxed stack. The bands' shift fades towards a far electrode because the two are shorted. A peak is one in the density of Kohn–Sham states on the oxide's atoms near the defect, between −5 and +2.8 eV, and isn't a charge transition level. An orbital of both spins that lay wholly on those atoms would count as two states. The defect's charge state counts from the clean site, and is inferred from the count of electrons, the spin and the electrode's gain of Bader electrons, where those agree. Other charge states are given if they were found within 0.7 eV in r²SCAN, or 0.35 in HSE06. The electrode's gain is a tenth to four fifths of the charge, since the oxide's polarisation offsets part of it, and its outer layer can take part. The energy of moving this site's O atom elsewhere is the vacancy's formation energy plus that of the O in its new place, in a separate cell with r²SCAN's structure, so the two don't interact. A negative scavenging energy means that the electrode's interior would take it. An O that is added at the interface often takes another's site and pushes that one along it or into the oxide, so its energy depends on this model's structure.", "the_site_in_the_clean_stack_in_r²SCAN": [{"atom": "O238", "bonds_angstrom": ["Si 1.65", "Si 1.65"], "bader_charge": -1.67}], "formation_energy_eV": {"HSE06": 6.37, "LAK": 6.46, "r²SCAN": 6.52}, "inferred_charge_state": {"HSE06": "0", "LAK": "0", "r²SCAN": "0"}, "scavenging_energies_eV": {"on an inner site of the electrode's N, which is pushed towards the interface or into it": {"HSE06": 4.8, "LAK": 4.27, "r²SCAN": 4.63}, "in a vacancy of N that the electrode already has": {"HSE06": 2.23, "LAK": 1.94, "r²SCAN": 1.82}}, "moving_its_O_to_the_nearer_interface_eV": {"HSE06": 2.13, "LAK": 2.13, "r²SCAN": 2.22}, "electron_barrier_of_the_clean_interface_eV": {"HSE06": 2.79, "LAK": 2.3, "r²SCAN": 2.58}, "agreement_of_the_functionals": {"formation_energy": "the same sign in all, with a spread of 0.15 eV, or 2% of its mean size"}, "relaxed_structure": {"HSE06": {"bonds_angstrom": {"Si174": {"O217": 1.65, "O153": 1.66, "O260": 1.67}, "Si204": {"O186": 1.64, "O167": 1.64, "O212": 1.68}}, "distances_across_the_vacancy_angstrom": {"Si174–Si204": {"now": 2.78, "clean": 3.12}}, "largest_move_of_a_host_atom_angstrom": {"within 5 Å": 0.22, "beyond": 0.11}, "near_atoms_angstrom": {"Si174": [1.34, -0.16, -0.53], "Si204": [-1.25, 0.78, -0.22], "O217": [1.26, -1.5, -1.48], "O186": [-1.04, 2.13, 0.69], "O167": [-1.49, 0.89, -1.85], "O260": [1.93, 1.23, -1.25], "O153": [2.6, -0.55, 0.5], "O212": [-2.8, 0.33, 0.25], "O136": [-0.82, -2.99, -1.81], "Si210": [-1.82, 0.05, -3.21], "Si166": [0.69, -2.81, -2.29], "Si144": [-1.11, 2.96, 2.09], "O163": [-0.32, -0.06, -3.89], "Si188": [2.81, 2.57, -0.88], "O183": [-3.03, -2.48, -0.61], "O228": [0.33, 2.76, 2.85], "O173": [-2.47, -1.43, -2.95]}}, "r²SCAN": {"bonds_angstrom": {"Si174": {"O217": 1.65, "O153": 1.66, "O260": 1.67}, "Si204": {"O167": 1.64, "O186": 1.65, "O212": 1.68}}, "distances_across_the_vacancy_angstrom": {"Si174–Si204": {"now": 2.79, "clean": 3.12}}, "largest_move_of_a_host_atom_angstrom": {"within 5 Å": 0.22, "beyond": 0.11}}}, "other_minima_without_the_electronic_search": {"r²SCAN": [{"eV_higher": 2.02}]}, "electrons": {"HSE06": {"oxide_edges_nearest_the_defect_in_the_clean_stack_eV": {"valence": -4.75, "conduction": 2.72}, "those_edges_as_the_layer_of_defects_shifts_them_eV": {"valence": -4.72, "conduction": 2.75}, "peaks_that_it_adds_in_that_gap": [{"eV": -3.42, "state": "filled", "states_on_the_near_atoms": 1.9, "mostly_on": ["Si174", "Si204", "O167"]}, {"eV": 2.04, "state": "empty", "states_on_the_near_atoms": 1.8, "mostly_on": ["Si204", "Si174"]}], "bader_electrons_gained_by_the_electrode": 0.0, "bader_charges": {"Si174": 2.52, "Si204": 2.53}, "their_changes_from_the_clean_stack": {"Si174": -0.82, "Si204": -0.81}, "spin_on_the_near_atoms_muB": 0.0, "shift_of_the_oxide's_bands_eV_by_distance_from_that_interface": {"4 Å": 0.0, "7 Å": 0.01, "10 Å": 0.03, "13 Å": 0.01, "17 Å": 0.0}}, "LAK": {"oxide_edges_nearest_the_defect_in_the_clean_stack_eV": {"valence": -3.95, "conduction": 2.27}, "those_edges_as_the_layer_of_defects_shifts_them_eV": {"valence": -3.93, "conduction": 2.29}, "peaks_that_it_adds_in_that_gap": [{"eV": -2.99, "state": "filled", "states_on_the_near_atoms": 1.9, "mostly_on": ["Si174", "Si204", "O167"]}, {"eV": 1.81, "state": "empty", "states_on_the_near_atoms": 1.7, "mostly_on": ["Si204", "Si174"]}], "bader_electrons_gained_by_the_electrode": 0.0, "bader_charges": {"Si174": 2.54, "Si204": 2.55}, "their_changes_from_the_clean_stack": {"Si174": -0.84, "Si204": -0.83}, "spin_on_the_near_atoms_muB": 0.0, "shift_of_the_oxide's_bands_eV_by_distance_from_that_interface": {"4 Å": 0.0, "7 Å": 0.01, "10 Å": 0.03, "13 Å": 0.01, "17 Å": 0.0}}, "r²SCAN": {"oxide_edges_nearest_the_defect_in_the_clean_stack_eV": {"valence": -3.82, "conduction": 2.54}, "those_edges_as_the_layer_of_defects_shifts_them_eV": {"valence": -3.8, "conduction": 2.57}, "peaks_that_it_adds_in_that_gap": [{"eV": -2.83, "state": "filled", "states_on_the_near_atoms": 1.9, "mostly_on": ["Si174", "Si204", "O167"]}, {"eV": 1.8, "state": "empty", "states_on_the_near_atoms": 1.8, "mostly_on": ["Si204", "Si174"]}], "bader_electrons_gained_by_the_electrode": 0.0, "bader_charges": {"Si174": 2.52, "Si204": 2.53}, "their_changes_from_the_clean_stack": {"Si174": -0.83, "Si204": -0.83}, "spin_on_the_near_atoms_muB": 0.0, "shift_of_the_oxide's_bands_eV_by_distance_from_that_interface": {"4 Å": 0.0, "7 Å": 0.01, "10 Å": 0.03, "13 Å": 0.01, "17 Å": 0.0}}}, "run_times": ["search of the defect's forms with the learned potential PET-MAD, 5 runs (265 to 267 atoms): 148 to 541 s each on 16 vCPUs (AMD EPYC, Intel Xeon).", "relaxation with r²SCAN, 20 runs (265 to 267 atoms): 79 to 3,385 s each on 16 vCPUs (AMD EPYC, Intel Xeon).", "single point with r²SCAN, 10 runs (265 to 267 atoms): 351 to 1,705 s each on 16 vCPUs (AMD EPYC, Intel Xeon).", "relaxation with r²SCAN, 2 runs (265 atoms): 26 to 31 s each on one H100.", "relaxations with a learned potential, and not DFT, 5 runs (265 to 267 atoms): 9 to 13 s each on one shared H100.", "single point with r²SCAN, 2 runs (265 atoms): 16 to 36 s each on one H100.", "single point with HSE06, 6 runs (265 to 267 atoms): 206 to 439 s each on one H200.", "relaxation with HSE06 (266 atoms): 31 s on one H200.", "relaxation with HSE06, 2 runs (265 atoms): 44 to 245 s each on one H100.", "single point with HSE06, with no result as it ran out of memory, 2 runs: 418 to 430 s each on one H100.", "run in the DFT code that needed a larger machine (265 atoms): 2,014 s on 32 vCPUs (Intel Xeon).", "run in the DFT code that needed a larger machine (265 atoms): 6,889 s on 60 vCPUs (Intel Xeon).", "single point with HSE06 (265 atoms): 408 s on one H100.", "single point with LAK, 5 runs (265 to 267 atoms): 733 to 2,024 s each on 16 vCPUs (AMD EPYC, Intel Xeon).", "single point with LAK (265 atoms): 39 s on one H100.", "survey of an interstitial's places with the learned potential PET-MAD, 2 runs (267 atoms): 98 to 196 s each on 16 vCPUs (AMD EPYC).", "single point with PBEsol, 5 runs (265 to 267 atoms): 420 to 882 s each on 16 vCPUs (AMD EPYC, Intel Xeon)."]}